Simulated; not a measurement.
{"formula": "BaPaO3", "space_group": "Pm-3m", "property": "orbital make-up of the electronic states", "method": {"name": "r²SCAN, with Löwdin's projections of the states", "program": "our DFT code", "known_error": "In our tests on 61 crystals, our DFT code and VASP agreed within 0.05 eV on a centre and 1 point on a share nine times in ten, but another choice of orbitals often changes a share by 10 to 60% of itself, and typically moves a centre by 0.1 eV, or by 0.3 for an early metal's d and 0.7 for a metal's p."}, "notes": ["Our DFT code projects the states on free atoms' orbitals, made orthogonal by Löwdin's method, and our own script averages over energy, so counts and shares are approximate.", "A shell's centre is the mean energy of the middle 80% of its filled states, over all its element's atoms, and its marks are the means around their 10% and 90% points. Its count includes its share of the bonds, so a formally empty shell has one too.", "What a shell has below the lowest energy that is counted, as in the 2s bands of N, O and F, is left out, so its count can be short.", "Energies are from the valence-band top, and states are counted down to −12 eV, or −17 for Ba 5p. A shell may have gaps between its marks, so its centre is a mean and needn't be a level. Weight in a distant band can pull a mark far out, and the centre too.", "In reality the 5f states of Pa are much changed by spin–orbit coupling and by correlation, which are left out, so their figures are only a rough guide.", "The shares of the highest filled and the lowest empty state are means over any states that are degenerate with them. Those within 0.3 eV can differ, since a flatter band nearby can outweigh that state.", "The rest of the states lies in shells that aren't named, such as most elements' outer s, or in no orbital, as between the atoms. Most metals' empty p shells aren't projected on, so their neighbours' counts and shares take in part of that weight.", "The empty d shell of Ba is projected on for the shares, and not for the counts.", "The d shells of Ba and Pa are wide enough to take in part of the neighbours' states, so their weight in the filled states can be too high.", "These states are calculated without spin–orbit coupling, which would split Ba 5p.", "The remaining notes are on the crystal's structure and ground state.", "A real form can lie above another if it is made at high pressure or temperature. DFT can also misrank two forms, as r²SCAN puts rutile above anatase, and hcp Co above bcc.", "Few compounds of Pa have been made, so a missing competing phase is likelier than usual.", "A partly filled 5f shell has several states in r²SCAN, and a calculation can end in one that is up to 0.1 eV per atom above the lowest, with another gap and another ranking of the magnetic orders.", "r²SCAN puts the filled 5f levels of protactinium too high and the empty ones too low, so the real gap may be much wider than r²SCAN's, as it was by 1.5 to 2 eV in our tests of three dioxides.", "The ground state's two gaps alone don't show whether spin–orbit coupling has inverted the bands.", "With spin–orbit coupling a gap in r²SCAN is usually too narrow, unless the bands are inverted, so it needn't be nearer the real one than the gap without.", "r²SCAN can choose the wrong magnetic order, or give one to a crystal that really has none."], "caution": "The crystal's structure or ground state is in some doubt; see the notes after the results.", "structure": {"cell": {"a": 4.49}, "sites": [["Ba", "1a", 0, 0, 0], ["Pa", "1b", 0.5, 0.5, 0.5], ["O", "3c", 0, 0.5, 0.5]], "relaxed_in": "r²SCAN", "starting_structure": "a calculated one from the Materials Project"}, "values": {"filled_shells": {"Ba 5p": {"electrons_per_atom": 5.9, "centre_eV": -15.81, "lower_mark_eV": -15.9, "upper_mark_eV": -15.7}, "Pa 6d": {"electrons_per_atom": 1.5, "centre_eV": -6.57, "lower_mark_eV": -7.3, "upper_mark_eV": -5.7}, "Pa 5f": {"electrons_per_atom": 1.9, "centre_eV": -2.58, "lower_mark_eV": -6.1, "upper_mark_eV": 0.0}, "O 2p": {"electrons_per_atom": 4.8, "centre_eV": -5.7, "lower_mark_eV": -6.9, "upper_mark_eV": -4.5}}, "shares_within_0.3_eV_of_the_valence_band_top_percent": {"Pa 5f": 94, "Ba 5d": 5, "the rest": 1}, "shares_within_0.3_eV_of_the_conduction_band_bottom_percent": {"Ba 5d": 88, "Pa 6d": 5, "O 2p": 1, "the rest": 6}, "shares_of_the_highest_filled_state_percent": {"Pa 5f": 98, "the rest": 2}, "shares_of_the_lowest_empty_state_percent": {"Ba 5d": 92, "Pa 6d": 2, "the rest": 6}}, "ground_state": {"method": "r²SCAN", "program": "our DFT code", "energy_above_hull_meV_per_atom": 57, "magnetic_order": "antiferromagnetic"}, "notes_on_the_results": {"notes": ["The highest energy at which Ba 5p holds most of the states is −15.67 eV, and the next band begins 8.10 eV above that.", "The remaining notes are on the crystal's structure and ground state.", "The crystal lies 57 meV per atom above another structure of this formula, one built by analogy with a form of BaUO₃, in space group Pnma.", "The ground state's moments on protactinium are the spins alone, without the orbital moments that spin–orbit coupling brings. The real moments on protactinium, and their order, may be quite different, or they may vanish."]}, "run_times": {"this_property": ["Our DFT code, r²SCAN single point with density of states, 2 runs (10 atoms, 6×6×6 k-mesh, 11×11×11 k-mesh for the density of states, spin-polarised): 10 to 13 s each on 16 vCPUs (AMD EPYC).", "Of these, the runs added for the analysis of the shells (methods run: r²SCAN) used 2.7 vCPU-minutes.", "Of these, the runs added for the analysis of the band edges (methods run: r²SCAN) used 3.5 vCPU-minutes.", "A calculation may also rest on runs that weren't added for it."]}}